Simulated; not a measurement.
{"series": "On MgF₂(110), one Mg atom takes one CF₃COO after another", "what_changes": "their number", "about": "These values are gathered from the members' own records, and the series may have further members that aren't given here. A pair of members is compared in the methods that have both. The methods disagree on it if two put it in opposite orders, each by more than any stated margin, and it's otherwise too close to tell if one is within that margin. Signs are counted likewise. A percentage is null where the mean size is within the margin. Agreement between methods doesn't show that they're right.", "quantities": [{"quantity": "the energy to take up the last ligand from its acid, in eV", "methods_and_checks": ["A model of a step in thermal atomic layer etching. Materials and reagents are varied systematically, so this pair needn't be a known or workable etch. Each value is the energy of its equation's right side less the left, so a large positive one is a very unfavourable step. What isn't in square brackets is a gas. Each gas is the one written molecule, though some would condense or form dimers, as those of Al and Ga do strongly. Plane-wave PAW DFT, with no zero-point terms. Learned potentials proposed the structures, r²SCAN+rVV10 converged them, and any other method is a single point on those. RPBE has no dispersion term, so can put a state that dispersion binds, as it does a large adsorbed molecule, far too high. This sort missed our check against the temperatures at which chlorosilanes and TiCl₄ begin to etch fluoride powders, which tests only an order. Over 17 cases, the energy of an atom's whole removal from one flat face in r²SCAN+rVV10 put 28 of 38 like pairs (74%) in the measured order, where the mark was 75% and chance gives 50%. Those cases rest on seven slabs, and no other ligand or sort of surface was tested. With two or more ligands on the atom, one search alone can miss a far lower form. "], "members": [{"member": "1", "note": "[surface] + CF₃COOH → [Mg with 1 CF₃COO] + HF.", "r²SCAN+rVV10": -0.46, "HSE06-D3(BJ)": -0.46, "rev-vdW-DF2": -0.35, "RPBE": 0.11, "ωB97M-V": -0.5}, {"member": "2", "note": "[Mg with 1 CF₃COO] + CF₃COOH → [Mg with 2 CF₃COO] + HF. By a learned potential, the surface with 2 CF₃COO on its Mg atom and 2 F fewer is metastable by about 0.7 eV.", "r²SCAN+rVV10": 0.21, "HSE06-D3(BJ)": 0.2, "rev-vdW-DF2": 0.25, "RPBE": 0.59, "ωB97M-V": 0.15}], "agreement": {"margin": 0.03, "all methods but RPBE": {"on_each_member's_sign": {"agree": 2, "disagree": 0}, "on_each_pair's_order": {"agree": 1, "disagree": 0}}, "all methods": {"on_each_member's_sign": {"agree": 1, "disagree": 1}, "on_each_pair's_order": {"agree": 1, "disagree": 0}}, "HSE06-D3(BJ) against r²SCAN+rVV10": {"on_each_member's_sign": {"agree": 2, "disagree": 0}, "on_each_pair's_order": {"agree": 1, "disagree": 0}, "mean_difference": -0.005, "mean_absolute_difference_as_percent_of_the_mean_size": 1.5, "mean_absolute_difference_in_changes_between_members_as_percent_of_their_mean_size": 1.5}, "rev-vdW-DF2 against r²SCAN+rVV10": {"on_each_member's_sign": {"agree": 2, "disagree": 0}, "on_each_pair's_order": {"agree": 1, "disagree": 0}, "mean_difference": 0.075, "mean_absolute_difference_as_percent_of_the_mean_size": 22.4, "mean_absolute_difference_in_changes_between_members_as_percent_of_their_mean_size": 10.4}, "ωB97M-V against r²SCAN+rVV10": {"on_each_member's_sign": {"agree": 2, "disagree": 0}, "on_each_pair's_order": {"agree": 1, "disagree": 0}, "mean_difference": -0.05, "mean_absolute_difference_as_percent_of_the_mean_size": 14.9, "mean_absolute_difference_in_changes_between_members_as_percent_of_their_mean_size": 3.0}, "RPBE against r²SCAN+rVV10": {"on_each_member's_sign": {"agree": 1, "disagree": 1}, "on_each_pair's_order": {"agree": 1, "disagree": 0}, "mean_difference": 0.475, "mean_absolute_difference_as_percent_of_the_mean_size": 141.8, "mean_absolute_difference_in_changes_between_members_as_percent_of_their_mean_size": 28.4}}}, {"quantity": "the energy for the atom to leave with its ligands, in eV", "methods_and_checks": ["A model of a step in thermal atomic layer etching. Materials and reagents are varied systematically, so this pair needn't be a known or workable etch. Each value is the energy of its equation's right side less the left, so a large positive one is a very unfavourable step. What isn't in square brackets is a gas. Each gas is the one written molecule, though some would condense or form dimers, as those of Al and Ga do strongly. Plane-wave PAW DFT, with no zero-point terms. Learned potentials proposed the structures, r²SCAN+rVV10 converged them, and any other method is a single point on those. RPBE has no dispersion term, so can put a state that dispersion binds, as it does a large adsorbed molecule, far too high. This sort missed our check against the temperatures at which chlorosilanes and TiCl₄ begin to etch fluoride powders, which tests only an order. Over 17 cases, the energy of an atom's whole removal from one flat face in r²SCAN+rVV10 put 28 of 38 like pairs (74%) in the measured order, where the mark was 75% and chance gives 50%. Those cases rest on seven slabs, and no other ligand or sort of surface was tested. With two or more ligands on the atom, one search alone can miss a far lower form. "], "members": [{"member": "1", "note": "[Mg with 1 CF₃COO] → [vacancy] + MgF(CF₃COO). In r²SCAN+rVV10 the vacancy can heal by 1.0 eV.", "r²SCAN+rVV10": 6.21, "HSE06-D3(BJ)": 5.95, "rev-vdW-DF2": 5.4, "RPBE": 3.93, "ωB97M-V": 6.03}, {"member": "2", "note": "[Mg with 2 CF₃COO] → [vacancy] + Mg(CF₃COO)₂. By a learned potential, the surface with 2 CF₃COO on its Mg atom and 2 F fewer is metastable by about 0.7 eV. In r²SCAN+rVV10 the vacancy can heal by 1.0 eV.", "r²SCAN+rVV10": 5.51, "HSE06-D3(BJ)": 5.26, "rev-vdW-DF2": 4.75, "RPBE": 2.99, "ωB97M-V": 5.41}], "agreement": {"margin": 0.03, "all methods but RPBE": {"on_each_member's_sign": {"agree": 2, "disagree": 0}, "on_each_pair's_order": {"agree": 1, "disagree": 0}}, "all methods": {"on_each_member's_sign": {"agree": 2, "disagree": 0}, "on_each_pair's_order": {"agree": 1, "disagree": 0}}, "HSE06-D3(BJ) against r²SCAN+rVV10": {"on_each_member's_sign": {"agree": 2, "disagree": 0}, "on_each_pair's_order": {"agree": 1, "disagree": 0}, "mean_difference": -0.255, "mean_absolute_difference_as_percent_of_the_mean_size": 4.4, "mean_absolute_difference_in_changes_between_members_as_percent_of_their_mean_size": 1.4}, "rev-vdW-DF2 against r²SCAN+rVV10": {"on_each_member's_sign": {"agree": 2, "disagree": 0}, "on_each_pair's_order": {"agree": 1, "disagree": 0}, "mean_difference": -0.785, "mean_absolute_difference_as_percent_of_the_mean_size": 13.4, "mean_absolute_difference_in_changes_between_members_as_percent_of_their_mean_size": 7.1}, "ωB97M-V against r²SCAN+rVV10": {"on_each_member's_sign": {"agree": 2, "disagree": 0}, "on_each_pair's_order": {"agree": 1, "disagree": 0}, "mean_difference": -0.14, "mean_absolute_difference_as_percent_of_the_mean_size": 2.4, "mean_absolute_difference_in_changes_between_members_as_percent_of_their_mean_size": 11.4}, "RPBE against r²SCAN+rVV10": {"on_each_member's_sign": {"agree": 2, "disagree": 0}, "on_each_pair's_order": {"agree": 1, "disagree": 0}, "mean_difference": -2.4, "mean_absolute_difference_as_percent_of_the_mean_size": 41.0, "mean_absolute_difference_in_changes_between_members_as_percent_of_their_mean_size": 34.3}}}, {"quantity": "the energy of the whole removal from this site, in eV", "methods_and_checks": ["A model of a step in thermal atomic layer etching. Materials and reagents are varied systematically, so this pair needn't be a known or workable etch. Each value is the energy of its equation's right side less the left, so a large positive one is a very unfavourable step. What isn't in square brackets is a gas. Each gas is the one written molecule, though some would condense or form dimers, as those of Al and Ga do strongly. Plane-wave PAW DFT, with no zero-point terms. Learned potentials proposed the structures, r²SCAN+rVV10 converged them, and any other method is a single point on those. RPBE has no dispersion term, so can put a state that dispersion binds, as it does a large adsorbed molecule, far too high. This sort missed our check against the temperatures at which chlorosilanes and TiCl₄ begin to etch fluoride powders, which tests only an order. Over 17 cases, the energy of an atom's whole removal from one flat face in r²SCAN+rVV10 put 28 of 38 like pairs (74%) in the measured order, where the mark was 75% and chance gives 50%. Those cases rest on seven slabs, and no other ligand or sort of surface was tested. With two or more ligands on the atom, one search alone can miss a far lower form. "], "members": [{"member": "1", "note": "[surface] + CF₃COOH → [vacancy] + MgF(CF₃COO) + HF. In r²SCAN+rVV10 the vacancy can heal by 1.0 eV.", "r²SCAN+rVV10": 5.75, "HSE06-D3(BJ)": 5.49, "rev-vdW-DF2": 5.05, "RPBE": 4.04, "ωB97M-V": 5.53}, {"member": "2", "note": "[surface] + 2 CF₃COOH → [vacancy] + Mg(CF₃COO)₂ + 2 HF. In r²SCAN+rVV10 the vacancy can heal by 1.0 eV.", "r²SCAN+rVV10": 5.26, "HSE06-D3(BJ)": 5.0, "rev-vdW-DF2": 4.64, "RPBE": 3.69, "ωB97M-V": 5.07}], "agreement": {"margin": 0.03, "all methods but RPBE": {"on_each_member's_sign": {"agree": 2, "disagree": 0}, "on_each_pair's_order": {"agree": 1, "disagree": 0}}, "all methods": {"on_each_member's_sign": {"agree": 2, "disagree": 0}, "on_each_pair's_order": {"agree": 1, "disagree": 0}}, "HSE06-D3(BJ) against r²SCAN+rVV10": {"on_each_member's_sign": {"agree": 2, "disagree": 0}, "on_each_pair's_order": {"agree": 1, "disagree": 0}, "mean_difference": -0.26, "mean_absolute_difference_as_percent_of_the_mean_size": 4.7, "mean_absolute_difference_in_changes_between_members_as_percent_of_their_mean_size": 0.0}, "rev-vdW-DF2 against r²SCAN+rVV10": {"on_each_member's_sign": {"agree": 2, "disagree": 0}, "on_each_pair's_order": {"agree": 1, "disagree": 0}, "mean_difference": -0.66, "mean_absolute_difference_as_percent_of_the_mean_size": 12.0, "mean_absolute_difference_in_changes_between_members_as_percent_of_their_mean_size": 16.3}, "ωB97M-V against r²SCAN+rVV10": {"on_each_member's_sign": {"agree": 2, "disagree": 0}, "on_each_pair's_order": {"agree": 1, "disagree": 0}, "mean_difference": -0.205, "mean_absolute_difference_as_percent_of_the_mean_size": 3.7, "mean_absolute_difference_in_changes_between_members_as_percent_of_their_mean_size": 6.1}, "RPBE against r²SCAN+rVV10": {"on_each_member's_sign": {"agree": 2, "disagree": 0}, "on_each_pair's_order": {"agree": 1, "disagree": 0}, "mean_difference": -1.64, "mean_absolute_difference_as_percent_of_the_mean_size": 29.8, "mean_absolute_difference_in_changes_between_members_as_percent_of_their_mean_size": 28.6}}}, {"quantity": "the energy of the whole removal from the bulk crystal, in eV", "methods_and_checks": ["A model of a step in thermal atomic layer etching. Materials and reagents are varied systematically, so this pair needn't be a known or workable etch. Each value is the energy of its equation's right side less the left, so a large positive one is a very unfavourable step. What isn't in square brackets is a gas. Each gas is the one written molecule, though some would condense or form dimers, as those of Al and Ga do strongly. Plane-wave PAW DFT, with no zero-point terms. Learned potentials proposed the structures, r²SCAN+rVV10 converged them, and any other method is a single point on those. RPBE has no dispersion term, so can put a state that dispersion binds, as it does a large adsorbed molecule, far too high. This sort missed our check against the temperatures at which chlorosilanes and TiCl₄ begin to etch fluoride powders, which tests only an order. Over 17 cases, the energy of an atom's whole removal from one flat face in r²SCAN+rVV10 put 28 of 38 like pairs (74%) in the measured order, where the mark was 75% and chance gives 50%. Those cases rest on seven slabs, and no other ligand or sort of surface was tested. With two or more ligands on the atom, one search alone can miss a far lower form. "], "members": [{"member": "1", "note": "[Mg's share of the crystal] + CF₃COOH → MgF(CF₃COO) + HF.", "r²SCAN+rVV10": 3.92, "HSE06-D3(BJ)": 3.77, "rev-vdW-DF2": 3.44, "RPBE": 2.71, "ωB97M-V": 3.75}, {"member": "2", "note": "[Mg's share of the crystal] + 2 CF₃COOH → Mg(CF₃COO)₂ + 2 HF.", "r²SCAN+rVV10": 3.43, "HSE06-D3(BJ)": 3.28, "rev-vdW-DF2": 3.04, "RPBE": 2.36, "ωB97M-V": 3.29}], "agreement": {"margin": 0.03, "all methods but RPBE": {"on_each_member's_sign": {"agree": 2, "disagree": 0}, "on_each_pair's_order": {"agree": 1, "disagree": 0}}, "all methods": {"on_each_member's_sign": {"agree": 2, "disagree": 0}, "on_each_pair's_order": {"agree": 1, "disagree": 0}}, "HSE06-D3(BJ) against r²SCAN+rVV10": {"on_each_member's_sign": {"agree": 2, "disagree": 0}, "on_each_pair's_order": {"agree": 1, "disagree": 0}, "mean_difference": -0.15, "mean_absolute_difference_as_percent_of_the_mean_size": 4.1, "mean_absolute_difference_in_changes_between_members_as_percent_of_their_mean_size": 0.0}, "rev-vdW-DF2 against r²SCAN+rVV10": {"on_each_member's_sign": {"agree": 2, "disagree": 0}, "on_each_pair's_order": {"agree": 1, "disagree": 0}, "mean_difference": -0.435, "mean_absolute_difference_as_percent_of_the_mean_size": 11.8, "mean_absolute_difference_in_changes_between_members_as_percent_of_their_mean_size": 18.4}, "ωB97M-V against r²SCAN+rVV10": {"on_each_member's_sign": {"agree": 2, "disagree": 0}, "on_each_pair's_order": {"agree": 1, "disagree": 0}, "mean_difference": -0.155, "mean_absolute_difference_as_percent_of_the_mean_size": 4.2, "mean_absolute_difference_in_changes_between_members_as_percent_of_their_mean_size": 6.1}, "RPBE against r²SCAN+rVV10": {"on_each_member's_sign": {"agree": 2, "disagree": 0}, "on_each_pair's_order": {"agree": 1, "disagree": 0}, "mean_difference": -1.14, "mean_absolute_difference_as_percent_of_the_mean_size": 31.0, "mean_absolute_difference_in_changes_between_members_as_percent_of_their_mean_size": 28.6}}}]}